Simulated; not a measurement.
{"formula": "La3Ge2Cl", "space_group": "Immm", "property": "plasma frequency and Fermi velocity", "method": {"name": "r²SCAN", "program": "The DFT code and BoltzTraP2 26.3.1", "known_error": "In our tests on 28 metals, its plasma frequencies missed the measured ones by 13% in the median and were mostly too high, most of all in the magnets Fe and FeSn, at 1.7 and 2.6 times the measured."}, "notes": ["BoltzTraP2 interpolated the bands from 4098 irreducible k-points. The sums over the Fermi surface are at 300 K, without spin–orbit coupling. The plasma frequency is Drude's, unscreened. All electrons are taken to have one mean free path λ, which isn't calculated. Correlations that make electrons heavier are left out."], "caution": "Some of these results are doubtful; see the notes after them.", "values": {"plasma_frequency_eV": 1.15, "rms_fermi_velocity_1e5_m_per_s": 2.88, "resistivity_times_mean_free_path_1e-16_ohm_m2": 119, "lowest_plasma_frequency_eV": 0.95, "highest_plasma_frequency_eV": 1.34, "resistivity_times_mean_free_path_along_best_axis_1e-16_ohm_m2": 85.0, "resistivity_times_mean_free_path_along_worst_axis_1e-16_ohm_m2": 162}, "structure": {"cell": {"a": 4.399, "b": 6.14, "c": 13.204}, "sites": [["La", "2a", 0, 0, 0], ["La", "4i", 0, 0, 0.3242], ["Ge", "4j", 0.5, 0, 0.1624], ["Cl", "2d", 0.5, 0, 0.5]], "relaxed_in": "r²SCAN", "starting_structure": "a calculated one from the Alexandria database"}, "ground_state": {"method": "r²SCAN", "program": "dft", "energy_above_hull_meV_per_atom": 0, "magnetic_order": "none"}, "notes_on_the_results": {"notes": ["The plasma frequency is 1.34 eV along a, 1.12 along b and 0.95 along c, with a root mean square of 1.15. On their own k-mesh, these sums have 0.18 states per eV and atom at the Fermi level.", "The resistivity times λ is 85.0 × 10⁻¹⁶ Ω m² along a, 137 along b and 162 along c, with a harmonic mean of 119.", "In this method it has few carriers, whose number rests on a slight overlap of the bands, so these figures are only rough."]}, "run_times": {"this_property": ["r²SCAN single point with band energies (6 atoms, 243 k-points, bands at 77 k-points): 20 s on 4 vCPUs (Intel Xeon).", "r²SCAN single point with band energies, 9 runs (6 atoms, 243 k-points): from 7 s (bands at 192 k-points) to 48 s (bands at 2,049 k-points) on 16 vCPUs (Intel Xeon), summing to 2.9 min.", "BoltzTraP2, band interpolation and Boltzmann transport, 4 runs (6 atoms, 5 bands): from 3 s (77 irreducible k-points) to 10 s (1,331 irreducible k-points) on 4 vCPUs (AMD EPYC), summing to 22 s.", "BoltzTraP2, band interpolation and Boltzmann transport (6 atoms, 5 bands, 4,098 irreducible k-points): 52 s on 32 vCPUs (AMD EPYC).", "Together these used 76 vCPU-minutes."]}}